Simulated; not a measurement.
{"formula": "Ru3AlSi2", "space_group": "P4/mmm", "property": "relaxed structure and formation energy", "method": {"name": "r²SCAN", "program": "dft", "known_error": "On alloys and other crystals with few anions or none in our tests, it missed measured formation enthalpies by 0.05 eV per atom and volumes by 1.5% on average. Its competing phases and elements may have used one too. Put on one zero, their energies agreed within 0.13 meV per atom in nine of ten, but about one magnetic run in fifty ended in another state."}, "notes": ["A learned potential took the relaxation's first steps, and DFT finished it. No distortion of lower symmetry was looked for, except any that an order of spins or orbitals brings, so the crystal may be unstable against one.", "The hull is built from a list of measured and predicted phases of these elements, in the same method. Most of those were relaxed by a learned potential and then loosely by DFT, which in a few left the potential's cell as it was.", "In our tests the cohesive energies of 22 transition metals missed by 0.4 eV per atom on average, and a compound carries its elements' errors in proportion.", "The states at the Fermi level are averaged over about 0.1 eV.", "A label such as Ru1 counts that element's sites, in the structure's order.", "The formation energy is relative to hcp Ru, fcc Al and diamond Si.", "Our list of phases has no other structure of this formula, so none was compared."], "structure": {"cell": {"a": 2.925, "c": 8.829}, "sites": [["Ru", "1a", 0, 0, 0], ["Ru", "2g", 0, 0, 0.323], ["Al", "1d", 0.5, 0.5, 0.5], ["Si", "2h", 0.5, 0.5, 0.1697]], "relaxed_in": "r²SCAN", "before_relaxation": {"source": "a calculated one from the Open Quantum Materials Database", "space_group": "P4/mmm", "cell": {"a": 2.956, "c": 8.897}, "sites": [["Ru", "1a", 0, 0, 0], ["Ru", "2g", 0, 0, 0.3235], ["Al", "1d", 0.5, 0.5, 0.5], ["Si", "2h", 0.5, 0.5, 0.1697]]}}, "values": {"formation_energy_eV_per_atom": -0.741, "energy_above_hull_meV_per_atom": 2, "cohesive_energy_eV_per_atom": 6.04, "band_gap_eV": 0.0, "states_at_fermi_level_per_eV_per_atom": 0.23, "unenhanced_sommerfeld_coefficient_mJ_per_K2_per_mol_of_atoms": 0.53, "density_g_per_cm3": 8.49, "volume_Å3_per_atom": 12.59, "magnetic_order": "none", "dimensions_of_bonding": 3, "is_polar": false, "nearest_neighbours_Å": {"Ru–Si": 2.47, "Ru–Al": 2.59}, "neighbours": {"Ru1": "8 Si at 2.55 Å and 6 Ru (2 at 2.85 and 4 at 2.93 Å)", "Ru2": "4 Si at 2.47 Å, 4 Al at 2.59 Å and 6 Ru (1 at 2.85, 4 at 2.93 and 1 at 3.13 Å)", "Al": "8 Ru at 2.59 Å, 2 Si at 2.92 Å and 4 Al at 2.93 Å", "Si": "8 Ru (4 at 2.47 and 4 at 2.55 Å), 1 Al at 2.92 Å and 5 Si (4 at 2.93 and 1 at 3.00 Å)"}, "lowest_mixture_of_other_formulas": [{"formula": "Ru4AlSi3", "space_group": "R-3m", "share_of_atoms": 0.667, "formation_energy_eV_per_atom": -0.733, "structure_is_from": "our own calculations"}, {"formula": "Ru2AlSi", "space_group": "P4/mmm", "share_of_atoms": 0.333, "formation_energy_eV_per_atom": -0.764, "structure_is_from": "OQMD"}], "energy_above_that_mixture_meV_per_atom": 2}, "notes_on_the_results": {"notes": ["The relaxed crystal is itself among the listed phases, one from OQMD.", "No lower state came from starting with parallel spins."]}, "run_times": {"relaxation_and_ground_state": ["The learned potential PET-MAD, first guess at the structure, which DFT may not use (6 atoms): 11 s on 4 vCPUs (Intel Xeon).", "r²SCAN single point, 5 runs (6 atoms): from 6 s (432 k-points, light settings) to 9 s (1,152 k-points) on 4 vCPUs (AMD EPYC), summing to 40 s.", "r²SCAN relaxation (6 atoms, 486 k-points, 5 steps): 11 s on 4 vCPUs (AMD EPYC).", "r²SCAN single point with band energies (6 atoms, 588 k-points, bands at 256 k-points): 12 s on 4 vCPUs (AMD EPYC).", "Together these used 4.9 vCPU-minutes."]}}